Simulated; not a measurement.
{"formula": "Ca3SiO5", "space_group": "R3m", "property": "spin–orbit splittings at the band edges", "method": {"name": "r²SCAN with spin–orbit coupling", "program": "dft", "known_error": "In our tests on 11 semiconductors with no atom heavier than tellurium, r²SCAN's split-off energies were typically 5% under the measured ones (in Carrier and Wei, arXiv:cond-mat/0403409), while its gaps are usually too narrow, and its spin splittings have had only one test against measurement (Sakano et al., arXiv:1205.3005)."}, "notes": ["The bands, and so the gap, were made self-consistent with spin–orbit coupling, with no atom moved.", "The remaining notes are on the crystal's structure and ground state.", "A crystal with this formula and space group has been made, but this one began from another, predicted structure, and needn't have the same arrangement of atoms.", "The gap in r²SCAN is typically 20 to 30% too narrow, by our tests."], "structure": {"cell": {"a": 7.098, "c": 25.669}, "sites": [["Ca", "9b", 0.1509, 0.8491, 0], ["Ca", "9b", 0.1728, 0.8272, 0.7697], ["Ca", "9b", 0.1739, 0.8261, 0.5475], ["Si", "3a", 0, 0, 0.2243], ["Si", "3a", 0, 0, 0.44], ["Si", "3a", 0, 0, 0.6598], ["O", "3a", 0, 0, 0.0568], ["O", "3a", 0, 0, 0.2891], ["O", "3a", 0, 0, 0.5028], ["O", "3a", 0, 0, 0.5968], ["O", "3a", 0, 0, 0.8099], ["O", "3a", 0, 0, 0.938], ["O", "9b", 0.1249, 0.8751, 0.6805], ["O", "9b", 0.2081, 0.7919, 0.0865], ["O", "9b", 0.2084, 0.7916, 0.8685]], "relaxed_in": "r²SCAN", "starting_structure": "a calculated one from the Materials Project"}, "values": {"r²SCAN_gap_without_the_coupling_eV": 3.84, "r²SCAN_gap_with_the_coupling_eV": 3.83, "valence_top_at": "Γ", "conduction_bottom_at": "Γ", "valence_spin_splitting_meV": 0, "valence_spin_splitting_coefficient_α_eV_Å": "under 0.05", "conduction_spin_splitting_meV": 0, "conduction_spin_splitting_coefficient_α_eV_Å": "under 0.05"}, "ground_state": {"method": "r²SCAN", "program": "dft", "energy_above_hull_meV_per_atom": 64, "magnetic_order": "none"}, "notes_on_the_results": {"notes": ["Without the coupling, the valence edge at Γ has three levels within 166 meV. With it, the second pair of levels there lies 19 meV lower than the first, and the third 176 meV lower. The closest fit to one threefold level has a split-off energy of 29 meV. That doesn't count as a value, since unrelated levels can fit so small an energy by chance.", "Without the coupling, the conduction edge isn't a threefold level that lies clear of the other bands, so it gets no split-off energy.", "Spins at the valence edge: the band's two branches lie within 1 meV of each other. Near Γ they have no splitting that is linear in k, or one with a coefficient under 0.05 eV Å.", "Spins at the conduction edge: the band's two branches lie within 1 meV of each other. Near Γ they have no splitting that is linear in k, or one with a coefficient under 0.05 eV Å.", "The remaining notes are on the crystal's structure and ground state.", "Another structure of this formula, one from the Materials Project in space group P-1, lies 49 meV per atom below the crystal."]}, "run_times": {"this_property": ["r²SCAN+SOC single point with band energies (27 atoms, 25 k-points, with a search for the band edges over many further k-points): 97 s on 16 vCPUs (AMD EPYC)."]}}